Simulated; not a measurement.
{"material": "amorphous SiO₂/largely crystalline HfO₂ with an oxide layer of 50% Ge and 50% Pm", "family": "dipole layers between amorphous silica and largely crystalline hafnia", "design": {"dopant": "Pm", "codopant": "Ge", "share": 50}, "added_cations_1e14_per_cm2": {"Ge": 3.63, "Pm": 3.63}, "method": "Learned potentials made this structure. NEP89 quenched the two films, and PET-MAD relaxed them, and then, with every mass set to 25 u, melted the middle of the stack at 5000 K, held it at 3200 K for 4.5 ps, cooled it to 1400 K in 9 ps and then to 100 K, and relaxed it. r²SCAN in our DFT code at 500 eV (PAW, Γ point, dipole correction) then relaxed it for up to 12 steps, towards 0.12 eV/Å. Atoms tagged 0 stayed where the potentials put them, and those tagged 2 moved as one body. The undoped stacks' and crystalline oxides' values were calculated beforehand in our DFT code, with the same PAW files. A threshold shift is the vacuum step of a blank, which is the same stack with a layer of HfO₂, less this stack's. The learned potential is poor for open 4f shells, so it melted La in place of Pm, and only the DFT relaxation tells the two apart. There Pm is trivalent, with its 4f electrons held in the core, so their levels are left out of the gap.", "check_against_measurements": "This method missed its check: for six elements, differences between mean shifts were 0.32 V off, where 0.25 was allowed and predicting no change gives 0.44. That supports a large change's direction, and not its size. The other quantities are unchecked. No measured shift was compared for Ge. No measured shift was compared for Pm.", "limits": "There is no silicon channel, gate metal or fixed charge, and the layer was put at the interface by hand. The potentials have no explicit long-range electrostatics. PET-MAD's energies favour large dipoles more than r²SCAN's do, so it probably exaggerates differences between layers. The slab's free faces can set its gap. The melt's height is fixed by an assumed volume for each oxide, which the added thickness mostly repeats.", "note": "This is one small glass. Its step scatters from glass to glass by 0.6 to 1.2 V, depending on the layer, so only the mean of many is a prediction. A state's shares are as our DFT code divides it among the atoms, and another division would give other shares.", "caution": "Some of these results are doubtful; see the notes after them.", "zero_of_the_shifts": "The blank only adds HfO₂ to HfO₂, which should shift nothing, yet its vacuum step lies 0.26 ± 0.05 V from that of the stack with no layer, for an unknown cause. So the zero of these shifts is unsure by about that much, and those from the blank were mostly more negative than the measured ones. This layer's mean shift is negative from the blank and positive from the stack with no layer, so the calculation doesn't show which way it moves a threshold.", "threshold_shift_of_all_cells_V": {"mean": -0.233, "standard_error": 0.072, "cells": 126, "mean_from_the_stack_with_no_layer": 0.036}, "r2SCAN": {"vacuum_step_hafnia_less_silica_eV": -1.659, "slab_gap_eV": 4.114, "highest_filled_state_shares": {"Si": 0.01, "O": 0.95, "Hf": 0.02, "Ge": 0.01, "Pm": 0.01}, "lowest_empty_state_shares": {"Si": 0.0, "O": 0.45, "Hf": 0.46, "Ge": 0.07, "Pm": 0.02}, "threshold_shift_V": 0.115, "largest_force_left_eV_per_angstrom": 0.113, "dopants": {"Ge": {"effective_coordination_number": 4.34, "oxygen_bond_angstrom": 1.792, "share_of_its_oxygens_on_Si": 0.28, "share_of_its_oxygens_on_Hf": 0.56}, "Pm": {"effective_coordination_number": 4.05, "oxygen_bond_angstrom": 2.289, "share_of_its_oxygens_on_Si": 0.47, "share_of_its_oxygens_on_Hf": 0.47}}, "Si_O_Si_bridges": 42, "oxygens_on_one_Si": 12, "O_O_bonds": 0}, "structure_from_the_learned_potentials": {"cell_angstrom": [10.5, 10.5, 29.0], "elements": "Si O Si Si Si O O O O Si O O Si O O O O O Si O O Si O O Si Si O Si O Si O O O O Si O O Si O Si O O O Si Si O Si Si Si O Si O O O Si O O O O O O O O Si O O O O O Si O O Hf O Hf O O O O O O Hf O O O Hf Hf O Hf O O Hf Hf Hf O O Hf O Hf O O Hf Hf Hf O Hf O O O Hf O O Hf Hf Hf O O O O O O Hf O O Hf O O O O O O O O O O Hf O O Hf Hf O O O O O O O O O Ge Pm Ge O Pm O Pm O O O Ge O O O Ge O Pm", "tags": "0000100111000100000111001101100111011011100001101100001110011011110010002212121222122121222221112111211221222211221221211221112222211111121111111111111111111111111111", "positions_angstrom": [[8.664, 9.329, 6.105], [10.185, 8.838, 6.044], [7.684, 6.596, 5.958], [7.259, 2.282, 8.384], [5.844, 9.167, 15.33], [2.057, 10.131, 6.026], [5.978, 1.662, 7.59], [6.173, 6.745, 18.348], [4.404, 7.5, 11.809], [2.713, 2.327, 9.005], [9.453, 3.037, 5.111], [3.985, 9.291, 7.501], [4.941, 5.082, 6.131], [10.264, 10.284, 9.467], [10.035, 4.465, 7.36], [1.264, 8.725, 8.09], [8.048, 9.364, 7.625], [1.68, 3.224, 8.157], [7.469, 8.053, 8.424], [3.797, 9.987, 12.432], [3.532, 7.35, 9.322], [2.175, 9.688, 12.247], [6.226, 5.941, 5.615], [8.746, 0.332, 5.494], [5.144, 4.338, 9.079], [3.726, 6.495, 10.684], [8.416, 2.32, 7.268], [9.212, 0.65, 10.352], [4.091, 3.128, 9.224], [5.539, 1.998, 6.044], [4.389, 0.881, 5.774], [10.17, 5.921, 12.097], [0.265, 7.61, 10.211], [7.982, 1.39, 9.576], [3.386, 0.126, 6.815], [2.076, 1.955, 10.446], [0.45, 4.988, 9.778], [2.026, 5.938, 5.978], [6.388, 9.306, 12.138], [4.883, 9.1, 11.626], [6.649, 3.664, 9.047], [6.88, 1.986, 5.122], [7.811, 8.13, 5.357], [4.512, 8.522, 8.802], [0.859, 4.606, 8.274], [8.68, 10.091, 11.475], [1.123, 1.957, 11.771], [1.22, 8.806, 6.468], [0.666, 6.178, 10.861], [4.779, 5.294, 10.364], [9.922, 4.499, 5.731], [8.8, 5.603, 5.336], [1.813, 5.718, 7.579], [5.887, 7.891, 8.284], [9.421, 6.466, 13.451], [1.462, 3.107, 12.821], [6.978, 6.744, 11.662], [4.932, 5.23, 7.735], [3.539, 5.602, 5.513], [1.973, 9.434, 10.637], [7.732, 2.379, 14.105], [0.9, 5.006, 5.215], [4.835, 9.492, 10.055], [0.796, 9.015, 9.592], [8.1, 8.187, 9.869], [8.869, 8.024, 13.065], [4.967, 3.49, 5.82], [1.839, 7.519, 5.725], [10.033, 1.773, 11.267], [8.409, 1.913, 5.697], [7.998, 6.759, 7.572], [3.024, 1.074, 8.059], [6.247, 5.262, 22.363], [7.359, 3.512, 22.073], [4.453, 10.418, 19.803], [10.08, 0.01, 21.875], [0.578, 4.022, 17.836], [7.689, 1.763, 23.887], [3.683, 1.801, 19.49], [4.88, 1.759, 23.839], [10.079, 3.505, 21.871], [3.583, 0.009, 23.462], [8.679, 7.693, 18.755], [2.111, 0.008, 22.07], [7.36, 0.014, 22.073], [1.983, 8.637, 18.446], [0.995, 1.759, 22.352], [6.023, 5.286, 20.265], [0.997, 8.759, 22.354], [2.439, 8.76, 23.884], [2.438, 1.762, 23.878], [8.835, 3.509, 23.46], [0.997, 5.258, 22.353], [10.331, 3.57, 19.657], [0.776, 1.797, 20.243], [2.516, 5.359, 15.844], [6.248, 8.763, 22.361], [2.208, 1.446, 16.128], [10.091, 6.832, 19.744], [0.483, 10.409, 18.049], [4.831, 0.012, 21.879], [4.578, 6.956, 19.686], [2.283, 5.22, 17.817], [8.834, 0.012, 23.462], [7.691, 5.26, 23.889], [3.822, 1.517, 17.302], [10.133, 1.76, 23.831], [4.881, 5.261, 23.837], [2.109, 7.009, 22.071], [6.245, 1.762, 22.362], [1.614, 9.009, 16.32], [3.385, 7.165, 17.908], [3.583, 7.008, 23.463], [3.581, 3.509, 23.462], [10.022, 0.252, 19.732], [10.078, 7.008, 21.871], [4.881, 8.759, 23.834], [5.905, 8.792, 20.076], [2.438, 5.259, 23.883], [8.146, 10.311, 19.063], [6.04, 1.706, 20.31], [8.837, 7.01, 23.462], [7.691, 8.766, 23.888], [3.351, 8.628, 20.039], [4.651, 3.551, 19.727], [0.82, 5.232, 20.29], [4.83, 7.01, 21.878], [10.133, 5.258, 23.828], [4.83, 3.51, 21.879], [2.11, 3.511, 22.066], [10.133, 8.755, 23.83], [8.989, 2.121, 19.282], [7.944, 5.081, 17.076], [8.767, 5.102, 19.604], [5.689, 7.788, 14.41], [7.101, 8.681, 18.367], [3.585, 3.52, 17.704], [7.359, 7.013, 22.078], [7.176, 1.632, 18.616], [6.216, 6.19, 13.353], [4.919, 2.144, 15.579], [5.597, 0.357, 18.097], [0.893, 6.847, 18.229], [0.545, 8.79, 20.112], [6.568, 0.011, 14.621], [10.186, 0.646, 15.407], [6.313, 3.584, 18.515], [10.339, 6.15, 14.719], [6.965, 8.819, 16.435], [1.013, 0.167, 16.363], [2.949, 7.674, 15.005], [7.799, 8.333, 11.58], [1.764, 8.517, 13.234], [8.884, 0.299, 13.696], [4.725, 4.954, 13.602], [9.287, 4.245, 15.709], [7.574, 1.867, 16.673], [1.327, 0.534, 12.596], [3.116, 10.306, 18.198], [6.585, 1.727, 15.242], [8.061, 5.563, 13.873], [4.343, 9.478, 15.748], [3.483, 5.226, 19.637], [7.182, 5.223, 18.682], [2.268, 6.073, 11.249], [3.124, 3.63, 14.435]]}, "structure_after_r2SCAN": {"cell_angstrom": [10.5, 10.5, 29.0], "elements": "Si O Si Si Si O O O O Si O O Si O O O O O Si O O Si O O Si Si O Si O Si O O O O Si O O Si O Si O O O Si Si O Si Si Si O Si O O O Si O O O O O O O O Si O O O O O Si O O Hf O Hf O O O O O O Hf O O O Hf Hf O Hf O O Hf Hf Hf O O Hf O Hf O O Hf Hf Hf O Hf O O O Hf O O Hf Hf Hf O O O O O O Hf O O Hf O O O O O O O O O O Hf O O Hf Hf O O O O O O O O O Ge Pm Ge O Pm O Pm O O O Ge O O O Ge O Pm", "tags": "0000100111000100000111001101100111011011100001101100001110011011110010002212121222122121222221112111211221222211221221211221112222211111121111111111111111111111111111", "positions_angstrom": [[8.664, 9.329, 6.105], [10.185, 8.838, 6.044], [7.684, 6.596, 5.958], [7.259, 2.282, 8.384], [5.427, 9.449, 15.204], [2.057, 10.131, 6.026], [5.978, 1.662, 7.59], [5.653, 7.045, 18.129], [4.39, 7.534, 11.784], [2.713, 2.327, 9.002], [9.453, 3.037, 5.111], [3.985, 9.291, 7.501], [4.941, 5.082, 6.131], [10.243, 10.276, 9.448], [10.035, 4.465, 7.36], [1.264, 8.725, 8.09], [8.048, 9.364, 7.625], [1.68, 3.224, 8.157], [7.469, 8.053, 8.424], [3.793, 10.042, 12.38], [3.506, 7.376, 9.325], [2.167, 9.742, 12.211], [6.226, 5.941, 5.615], [8.746, 0.332, 5.494], [5.136, 4.34, 9.08], [3.688, 6.506, 10.678], [8.416, 2.32, 7.268], [9.218, 0.659, 10.333], [4.092, 3.123, 9.226], [5.539, 1.998, 6.044], [4.389, 0.881, 5.774], [10.102, 5.935, 12.102], [0.255, 7.626, 10.226], [7.967, 1.388, 9.574], [3.386, 0.126, 6.815], [2.06, 1.952, 10.424], [0.436, 5.007, 9.773], [2.026, 5.938, 5.978], [6.384, 9.36, 12.162], [4.874, 9.14, 11.61], [6.643, 3.665, 9.047], [6.88, 1.986, 5.122], [7.811, 8.13, 5.357], [4.512, 8.522, 8.802], [0.859, 4.606, 8.274], [8.656, 10.125, 11.464], [1.1, 1.984, 11.744], [1.22, 8.806, 6.468], [0.623, 6.186, 10.876], [4.739, 5.307, 10.351], [9.922, 4.499, 5.731], [8.8, 5.603, 5.336], [1.813, 5.718, 7.579], [5.887, 7.891, 8.284], [9.245, 6.464, 13.411], [1.401, 3.209, 12.714], [6.868, 6.824, 11.618], [4.932, 5.23, 7.735], [3.539, 5.602, 5.513], [1.967, 9.476, 10.604], [7.233, 2.612, 13.864], [0.9, 5.006, 5.215], [4.868, 9.506, 10.038], [0.788, 9.021, 9.589], [8.124, 8.198, 9.855], [8.8, 8.034, 13.028], [4.967, 3.49, 5.82], [1.839, 7.519, 5.725], [10.016, 1.799, 11.229], [8.409, 1.913, 5.697], [7.998, 6.759, 7.572], [3.024, 1.074, 8.059], [5.691, 5.522, 22.137], [6.803, 3.772, 21.846], [3.914, 10.659, 19.59], [9.524, 0.27, 21.649], [0.036, 4.291, 17.582], [7.134, 2.023, 23.66], [3.148, 2.04, 19.301], [4.325, 2.019, 23.612], [9.523, 3.765, 21.644], [3.027, 0.269, 23.235], [8.18, 7.981, 18.564], [1.555, 0.268, 21.843], [6.804, 0.274, 21.847], [1.442, 8.884, 18.23], [0.439, 2.019, 22.126], [5.492, 5.556, 20.034], [0.441, 9.019, 22.128], [1.883, 9.02, 23.658], [1.882, 2.022, 23.652], [8.279, 3.769, 23.233], [0.441, 5.518, 22.127], [9.799, 3.823, 19.417], [0.228, 2.053, 20.014], [2.225, 5.646, 15.659], [5.692, 9.023, 22.135], [1.651, 1.63, 15.926], [9.575, 7.076, 19.523], [-0.091, 10.613, 17.76], [4.275, 0.272, 21.652], [4.052, 7.216, 19.457], [1.788, 5.462, 17.575], [8.278, 0.272, 23.235], [7.136, 5.52, 23.662], [3.27, 1.71, 17.072], [9.577, 2.02, 23.605], [4.325, 5.521, 23.611], [1.553, 7.269, 21.844], [5.689, 2.022, 22.136], [1.161, 9.195, 16.104], [2.881, 7.438, 17.667], [3.028, 7.268, 23.236], [3.025, 3.769, 23.235], [9.51, 0.502, 19.472], [9.522, 7.268, 21.645], [4.325, 9.019, 23.608], [5.372, 9.052, 19.874], [1.882, 5.519, 23.657], [7.599, 10.594, 18.932], [5.52, 2.001, 20.087], [8.281, 7.27, 23.236], [7.135, 9.026, 23.662], [2.818, 8.864, 19.823], [4.116, 3.783, 19.494], [0.29, 5.467, 20.07], [4.274, 7.27, 21.652], [9.577, 5.518, 23.602], [4.274, 3.77, 21.653], [1.554, 3.771, 21.84], [9.577, 9.015, 23.604], [8.502, 2.384, 18.922], [7.373, 5.389, 16.846], [8.239, 5.366, 19.374], [5.276, 8.02, 14.37], [6.609, 8.957, 18.188], [3.027, 3.715, 17.48], [6.803, 7.273, 21.852], [6.647, 1.899, 18.399], [5.963, 6.412, 13.302], [4.396, 2.412, 15.348], [5.074, 0.62, 17.895], [0.4, 7.082, 18.038], [0.019, 9.059, 19.888], [6.047, 0.3, 14.425], [9.666, 0.702, 15.043], [5.778, 3.845, 18.294], [10.046, 6.077, 14.736], [6.617, 9.188, 16.259], [0.477, 0.319, 16.06], [2.714, 7.896, 15.058], [7.791, 8.345, 11.552], [1.776, 8.533, 13.153], [8.203, 0.538, 13.481], [4.54, 5.132, 13.505], [8.768, 4.395, 15.634], [7.051, 2.202, 16.447], [1.375, 0.603, 12.584], [2.563, 10.562, 18.02], [6.071, 2.028, 15.019], [7.802, 5.669, 13.791], [3.95, 9.773, 15.697], [2.968, 5.477, 19.375], [6.649, 5.493, 18.445], [2.234, 6.086, 11.255], [2.846, 3.94, 14.299]]}, "notes_on_the_results": {"known_limit": "Where our DFT code holds a lanthanide's 4f shell in the core, it uses pslibrary's PAW files with an added f projector. That projector was set by agreement with VASP, so a repeat in VASP isn't wholly independent. "}, "run_times": ["melt and quench of 2 cells with the learned potential PET-MAD, 64 runs (166 atoms): 2,229 to 7,440 s each on 4 vCPUs (AMD EPYC, Intel Xeon).", "r²SCAN relaxation in our DFT code, 127 runs (166 atoms): 146 to 2,264 s each on 16 vCPUs (AMD EPYC, Intel Xeon).", "HSE06 single point in our DFT code, 4 runs (166 atoms): 524 to 1,050 s each on 16 vCPUs (AMD EPYC, Intel Xeon)."]}